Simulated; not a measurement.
{"formula": "AuCl", "space_group": "I4_1/amd", "property": "self-trapping of a carrier as a small polaron", "of": {"carrier": "hole"}, "method": {"name": "r²SCAN+rVV10 supercell at one k-point, searched from several distortions in PBEsol, with the carrier's self-interaction avoided by taking its energy from an orbital of the distorted, neutral cell and its forces from a run with a twentieth of it", "program": "VASP 6.6.1, with our DFT code for the permittivities", "known_error": "In 34 cases in oxides and halides, of which only three were free holes, it agreed with measurement on whether a carrier traps itself."}, "notes": ["A starting distortion around a single atom was calculated for Au and Cl.", "The values leave out spin–orbit coupling.", "The remaining notes are on the crystal's structure and ground state.", "In our tests on compounds of Rh, Ir, Pd, Pt or Au with oxygen or a halogen, the gap in r²SCAN+rVV10 was typically 30 to 50% narrower than HSE06's, which may itself be too wide.", "With spin–orbit coupling a gap in r²SCAN+rVV10 is usually too narrow, so it needn't be nearer the real one than the gap without."], "structure": {"origin_choice": 2, "cell": {"a": 6.723, "c": 8.588}, "sites": [["Au", "8c", 0, 0, 0], ["Cl", "8e", 0, 0.25, 0.1844]], "relaxed_in": "r²SCAN+rVV10", "starting_structure": "a calculated one from the Materials Project"}, "values": {"trapping_energy_eV": 0.0}, "ground_state": {"method": "r²SCAN+rVV10", "program": "our DFT code", "energy_above_hull_meV_per_atom": 9, "magnetic_order": "none"}, "notes_on_the_results": {"notes": ["The supercell has 48 atoms, and its images lie 10.9 Å apart. In that cell, at one mean-value k-point, away from Γ, VASP relaxed five starting distortions with PBEsol, in which none bound the hole, and then the likeliest of them with r²SCAN+rVV10. In r²SCAN+rVV10, at that k-point, the undistorted cell's highest filled orbital is 81% on Au and 19% on Cl, counting only what lies within spheres about the atoms.", "No self-trapped hole was found. From the likeliest starting structure it spread too far to count as localised in both functionals, even when the forces that it exerts on the atoms were artificially increased. So the trapping energy is given as 0. A large polaron, wider than the cell, isn't ruled out."]}, "run_times": {"this_property": ["Our DFT code, r²SCAN single point, 2 runs (8 atoms): 6 s (75 k-points) and 8 s (192 k-points) on 4 vCPUs (AMD EPYC).", "Our DFT code, r²SCAN single point with band energies, 2 runs (8 atoms, 75 k-points): 6 s (bands at 3 k-points) and 9 s (bands at 59 k-points) on 4 vCPUs (AMD EPYC).", "Our DFT code, r²SCAN DFPT Γ-point phonons, permittivity and Born charges with their ground state (8 atoms, 72 k-points, 6×6×6 k-mesh for the density and further k-points of its own for the field's response): 42 s on 16 vCPUs (AMD EPYC)."]}}